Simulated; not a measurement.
{"formula": "Sr3In5", "space_group": "Cmcm", "property": "electric field gradients and quadrupole couplings", "method": {"name": "r²SCAN", "program": "dft", "known_error": "In our tests on 74 crystals, 83 quadrupole couplings of various elements lay typically 10% from the measured ones, and within 25% four times in five, though small ones can be far off."}, "notes": ["The gradients are for atoms at rest. Vzz is the tensor's principal value of largest size. A coupling is the size of eQVzz/h, for the isotope's tabulated quadrupole moment Q (Stone, IAEA, INDC(NDS)-0833, 2021). A site's number counts its element's sites in the structure's order.", "Spin–orbit coupling is left out, which can move the gradients at and beside In. In our tests it moved some heavy elements' by next to nothing, and Bi's in Bi₂Se₃ by over half."], "caution": "Some of these results are doubtful; see the notes after them.", "values": {"sites": {"Sr1": {"Vzz_1e21_V_per_m2": -1.2, "asymmetry": 0.92, "isotope": "87Sr", "quadrupole_coupling_size_MHz": 8.85, "highest_NQR_line_MHz": 1.37}, "Sr2": {"Vzz_1e21_V_per_m2": 2.46, "asymmetry": 0.04, "isotope": "87Sr", "quadrupole_coupling_size_MHz": 18.1, "highest_NQR_line_MHz": 3.02}, "In1": {"Vzz_1e21_V_per_m2": 6.14, "asymmetry": 0.38, "Vzz_axis": "along c", "isotope": "115In", "quadrupole_coupling_size_MHz": 115, "highest_NQR_line_MHz": 18.9}, "In2": {"Vzz_1e21_V_per_m2": 4.66, "asymmetry": 0.45, "Vzz_axis": "at 74° to its shortest bond (to In)", "isotope": "115In", "quadrupole_coupling_size_MHz": 86.9, "highest_NQR_line_MHz": 14.3}, "In3": {"Vzz_1e21_V_per_m2": 3.02, "asymmetry": 0.53, "Vzz_axis": "towards a neighbouring In", "isotope": "115In", "quadrupole_coupling_size_MHz": 56.4, "highest_NQR_line_MHz": 9.18}}}, "structure": {"cell": {"a": 4.981, "b": 12.007, "c": 16.772}, "sites": [["Sr", "4c", 0, 0.1347, 0.25], ["Sr", "8f", 0, 0.412, 0.1091], ["In", "4c", 0, 0.8443, 0.25], ["In", "8f", 0, 0.1162, 0.0333], ["In", "8f", 0, 0.2914, 0.6013]], "relaxed_in": "r²SCAN", "starting_structure": "a calculated one from the Materials Cloud three-dimensional crystals database, as copied in the data set Massive Atomic Diversity"}, "ground_state": {"method": "r²SCAN", "program": "dft", "energy_above_hull_meV_per_atom": 3, "magnetic_order": "none"}, "notes_on_the_results": {"notes": ["At In3, a coarser mesh of k-points changes the gradient by 5%.", "By Löwdin's projections, In1's p orbital along the axis of Vzz holds 0.65 electrons, and the two across it 0.86 each on average; In2's p orbital along the axis of Vzz holds 0.67 electrons, and the two across it 0.75 each on average; In3's p orbital along the axis of Vzz holds 0.72 electrons, and the two across it 0.75 each on average. These counts move charge from anions to cations, so they compare only between sites with like neighbours, and to about 0.03 electron. In our tests such counts followed large changes of a gradient, but not always those of about 10%.", "At Sr1 and Sr2, a coarser mesh of k-points may change the gradient by up to a quarter, or by 0.04 × 10²¹ V/m² where it is small.", "Where the asymmetry is near 1, Vzz's sign and axis say little."]}, "run_times": {"this_property": ["r²SCAN single point with electric field gradients, 2 runs (16 atoms): 11 s (160 k-points) and 18 s (480 k-points) on 16 vCPUs (AMD EPYC).", "r²SCAN single point (16 atoms, 160 k-points): 20 s on 16 vCPUs (AMD EPYC).", "Together these used 13 vCPU-minutes."]}}